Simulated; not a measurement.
{"formula": "SrZnCr2O8", "space_group": "R-3", "property": "refractive index and optical absorption", "method": {"name": "r²SCAN by independent particles, moved to HSE06's gap, without excitons, local fields, phonons or spin–orbit coupling", "program": "dft", "known_error": "In our tests on 54 crystals with direct gaps over 1.2 eV, it missed the refractive index measured below the gap by 3% on average, while Abbe numbers were about a quarter too high, and absorption near the edge was often only half the measured."}, "notes": ["The chromate ion also absorbs light below this gap, by an excitation within the ion, so the gap is no edge of absorption. The onsets and the Abbe number are then too high, and the index too low.", "The onsets share the error of HSE06's gap. We have no test on chromates, and in our tests on 35 oxides of other early transition metals with wide gaps, HSE06 lay 1.0 eV above the measured edge of absorption on average.", "Coordinates of k are in the reciprocal axes of the conventional cell.", "The remaining notes are on the crystal's structure and ground state.", "In a chromate or an alkali metal's vanadate, the gap in r²SCAN can be too wide, as four were by 15 to 23% in our tests."], "values": {"refractive_index_at_long_wavelengths": 2.17, "electronic_permittivity": 4.71, "refractive_index_at_589_nm": 2.26, "refractive_index_at_589_nm_by_polarisation": {"across c": 2.28, "along c": 2.22}, "birefringence_at_long_wavelengths": 0.055, "birefringence_at_589_nm": 0.065, "abbe_number": 17, "onset_of_direct_absorption_at_1_per_μm_eV": 4.09, "onset_above_band_gap_eV": 0.04, "onset_of_direct_absorption_at_10_per_μm_eV": 4.1, "direct_absorption_at_589_nm_per_μm": 0, "efficiency_of_an_ideal_solar_cell_0.5_μm_thick_by_direct_absorption_percent": 0.0}, "structure": {"cell": {"a": 4.942, "c": 21.177}, "sites": [["Sr", "3a", 0, 0, 0], ["Zn", "3b", 0, 0, 0.5], ["Cr", "6c", 0, 0, 0.2468], ["O", "6c", 0, 0, 0.3241], ["O", "18f", 0.0033, 0.3198, 0.2246]], "relaxed_in": "r²SCAN", "starting_structure": "a calculated one from the Alexandria database"}, "ground_state": {"method": "r²SCAN", "program": "dft", "energy_above_hull_meV_per_atom": 55, "magnetic_order": "none"}, "notes_on_the_results": {"notes": ["Every transition is moved up by 1.20 eV, which makes the least direct gap 4.09 eV, as in HSE06. The band gap in HSE06 is 4.05 eV, and without phonons nothing is absorbed between the two.", "The transition across r²SCAN's least direct gap, at the zone-boundary point k = (0, 0.5, 1), is weak: its Kane energy 2|p|²/m is 0.46 eV, as a mean over polarisations (0.65 across c and 0.09 along c). The first transition at that point whose mean Kane energy is 1 eV or more lies 2.72 eV higher. But absorption is strong just above that gap, so the transition across the least direct gap doesn't describe the edge.", "Up to 11 eV, the mean ε₂, smoothed by 0.1 eV, has peaks of 8.3 at 4.8 eV, 6.5 at 7.6 eV and 3.2 at 10.4 eV."]}, "run_times": {"this_property": ["HSE06 single point with band energies (12 atoms, 81 k-points, bands at 4 k-points): 23 s on 16 vCPUs (AMD EPYC).", "r²SCAN single point with independent-particle optics, 2 runs (12 atoms, 108 k-points): 11 s (1 k-point for the optics, 34 empty bands) and 4.1 min (49 empty bands, k·p interpolation between the k-points) on 4 vCPUs (AMD EPYC).", "Together these used 23 vCPU-minutes."]}}